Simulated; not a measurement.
{"material": "amorphous In₇₀Zn₃₀ oxide", "family": "amorphous oxide semiconductors", "design": {"base": "In", "second": "Zn", "second_percent": 30, "third": null, "third_percent": 0, "fourth": null, "fourth_percent": 0}, "nominal_atomic_percent": {"In": 29.79, "O": 57.45, "Zn": 12.77}, "method": "One cell of this glass, which learned potentials quenched from the melt and DFT then relaxed. One cell's values scatter about the glass's. Springs kept the hot anions from pairing. So fast a quench leaves more disorder than a real glass has, and the composition may really crystallise or unmix. VASP then calculated the cells in r²SCAN+rVV10 at one k-point, without spin. A cell counts as relaxed if no force is over 0.15 eV/Å. A learned potential proposes how the ions follow a strain or a field, and directions in which it slides are pinned. That can leave one cell's modulus a fifth too high. The moduli are Voigt's averages, an upper bound. Neighbours are counted within 1.32 times the cation's usual distance to its three nearest anions, and their means are over the cations. The mean bond length averages each kind of bond's median. The formation energy is from the elements' crystals and molecules, whose runs had their own cutoff and k-meshes, with no correction. The electrons' responses are plain r²SCAN's. ε∞ is from our DFT code, by perturbation theory on a 3×3×3 mesh, with the cells as VASP had relaxed them. The ions' part of κ is VASP's, with Born charges from a finite field at one k-point. The spectrum is VASP's, of independent electrons on a 3×3×3 mesh, with the empty bands raised by HSE06's shift. Tauc's line is fitted where α is 30,000 to 200,000 per cm, and no gap is given where it ends well below the cells' lowest transitions. The index is at 633 nm, from our DFT code's ε∞, with that spectrum's dispersion.", "check_against_measurements": {"summary": "Against measurements on dense films and bulk glasses of oxides and oxynitrides, this method's mean error, and its root-mean-square error in a change, were: density 1% low and 5% (45 cases); Young's modulus 18% low and 21% (29 cases); index 1% high and 3% (34 cases); dielectric constant κ 3% low and 37% (76 cases); Tauc gap 13% low and 23% (31 cases, and 1 with no value). Over amorphous materials of all sorts, they were 1% high and 2% for 50 bond lengths, and 1% high and 13% for 53 coordination numbers. No formation energy or thermal conductivity was compared. Those cases had ε∞ from VASP's finite field at one k-point, so the index and κ with our DFT code's ε∞ haven't been compared with measurements.", "properties": {"density": {"bar": "met", "least_change_taken_as_resolved": "12%"}, "Young's modulus": {"bar": "missed, with an error in a change of 21% (23% among films), against a bar of 11% and 64% for predicting no change", "least_change_taken_as_resolved": "26%"}, "refractive index": {"bar": "missed, with an error in a change of 4.1% among films, against a bar of 3.5% and 19% for predicting no change", "least_change_taken_as_resolved": "7%"}, "dielectric constant κ": {"bar": "missed, with an error in a change of 37% (45% among films), against a bar of 15% and 90% for predicting no change", "least_change_taken_as_resolved": "57%"}, "mean bond length": {"bar": "missed, with an error in a change of 2.7% among films, against a bar of 2% and 22% for predicting no change", "least_change_taken_as_resolved": "4%"}, "mean coordination number": {"bar": "missed, with an error in a change of 13% (15% among films), against a bar of 10% and 69% for predicting no change", "least_change_taken_as_resolved": "17%"}}}, "atoms_in_the_cell": {"In": 30, "O": 58, "Zn": 13}, "density_g_per_cm3": 6.677, "youngs_modulus_gpa": 108.893, "mean_coordination": 5.349, "mean_bond_length_angstrom": 2.118, "formation_energy_ev_per_atom": -1.702, "static_dielectric_constant": 16.512, "refractive_index": 2.239, "bulk_modulus_gpa": 115.715, "shear_modulus_gpa": 40.536, "electronic_dielectric_constant": 4.623, "hse06_gap_between_levels_at_gamma_ev": 1.988, "failures": [], "structure_from_the_learned_potential": {"cubic_cell_side_angstrom": 10.933, "positions_angstrom": {"In": [[2.073, 2.66, 8.762], [5.456, 9.48, 0.722], [7.15, 6.111, 2.563], [6.603, 6.775, 10.335], [6.203, 9.691, 7.978], [8.883, 10.823, 4.811], [3.157, 3.399, 3.131], [0.154, 2.233, 5.992], [8.94, 2.717, 2.851], [8.827, 7.87, 6.999], [9.579, 5.741, 0.542], [3.861, 5.583, 8.6], [0.655, 0.542, 3.099], [3.832, 6.519, 3.744], [3.622, 3.691, 6.109], [5.55, 9.681, 4.16], [10.306, 10.632, 7.878], [8.56, 8.986, 2.113], [6.188, 6.329, 6.421], [4.716, 4.042, 0.488], [6.109, 1.713, 5.806], [3.198, 0.841, 1.013], [1.047, 5.702, 6.219], [0.634, 8.651, 4.739], [2.889, 0.436, 6.281], [0.64, 5.789, 2.88], [0.632, 3.142, 0.812], [2.55, 6.234, 0.176], [1.146, 8.623, 1.329], [9.6, 4.983, 8.392]], "O": [[4.709, 2.869, 4.454], [3.889, 9.575, 7.706], [9.551, 0.822, 9.643], [10.263, 4.282, 2.121], [2.08, 4.69, 1.651], [6.581, 7.798, 1.395], [7.38, 5.112, 0.659], [1.718, 7.61, 3.147], [2.583, 7.123, 9.125], [9.227, 1.084, 6.649], [3.019, 4.156, 9.993], [7.314, 1.33, 4.1], [1.053, 1.104, 7.55], [6.006, 5.806, 8.501], [8.721, 6.775, 9.801], [6.007, 6.206, 4.338], [10.252, 9.78, 3.382], [9.072, 6.92, 2.27], [1.518, 10.591, 1.361], [5.75, 2.984, 9.895], [8.231, 5.881, 6.686], [1.582, 10.545, 4.842], [4.325, 0.005, 10.38], [8.465, 9.369, 8.444], [7.572, 2.271, 1.334], [6.723, 8.356, 6.508], [2.452, 5.052, 4.479], [10.562, 4.326, 10.203], [7.566, 9.382, 3.965], [5.695, 8.615, 9.713], [8.217, 3.472, 8.851], [4.826, 10.629, 2.379], [10.397, 4.129, 6.46], [4.543, 2.337, 1.636], [10.642, 6.334, 4.688], [1.592, 1.673, 10.504], [5.893, 3.724, 6.488], [3.153, 8.364, 0.519], [9.998, 9.348, 6.09], [2.185, 4.416, 7.476], [4.885, 0.087, 5.583], [6.52, 0.862, 7.87], [4.725, 4.973, 2.523], [4.642, 5.996, 10.749], [7.338, 10.487, 1.135], [10.603, 6.683, 7.71], [3.769, 1.964, 7.662], [1.871, 2.054, 2.322], [7.948, 4.348, 3.815], [0.56, 6.724, 0.743], [10.067, 9.362, 0.638], [10.226, 1.474, 1.452], [1.694, 7.75, 6.336], [2.164, 2.343, 5.287], [4.106, 6.119, 6.531], [4.103, 8.334, 4.583], [10.16, 1.651, 4.213], [0.412, 9.425, 9.208]], "Zn": [[3.57, 8.922, 9.564], [8.308, 1.593, 8.338], [0.224, 0.166, 10.758], [3.595, 8.139, 6.443], [8.643, 0.741, 0.429], [4.978, 1.348, 9.126], [6.21, 1.161, 2.246], [6.033, 4.191, 4.152], [9.153, 5.114, 5.145], [7.569, 3.358, 10.718], [6.41, 3.908, 8.298], [9.518, 8.602, 9.916], [1.081, 7.93, 8.241]]}}, "structure_relaxed_by_dft": {"cubic_cell_side_angstrom": 10.91, "positions_angstrom": {"In": [[2.064, 2.655, 8.744], [5.41, 9.442, 0.72], [7.058, 6.049, 2.534], [6.587, 6.766, 10.302], [6.179, 9.678, 7.966], [8.874, 10.805, 4.792], [3.191, 3.398, 3.092], [0.142, 2.243, 5.987], [8.923, 2.702, 2.841], [8.807, 7.872, 6.954], [9.555, 5.718, 0.561], [3.838, 5.562, 8.589], [0.666, 0.548, 3.095], [3.828, 6.504, 3.724], [3.594, 3.69, 6.085], [5.541, 9.653, 4.148], [10.283, 10.616, 7.868], [8.521, 8.932, 2.12], [6.164, 6.337, 6.419], [4.757, 4.039, 0.47], [6.099, 1.689, 5.801], [3.198, 0.832, 1.016], [1.038, 5.702, 6.217], [0.638, 8.625, 4.727], [2.877, 0.428, 6.277], [0.664, 5.757, 2.897], [0.641, 3.131, 0.803], [2.567, 6.256, 0.209], [1.106, 8.613, 1.346], [9.577, 5.0, 8.375]], "O": [[4.693, 2.858, 4.445], [3.855, 9.587, 7.686], [9.53, 0.826, 9.619], [10.26, 4.265, 2.13], [2.1, 4.69, 1.643], [6.532, 7.772, 1.404], [7.337, 5.077, 0.628], [1.745, 7.583, 3.137], [2.581, 7.113, 9.121], [9.197, 1.088, 6.629], [3.039, 4.123, 9.978], [7.3, 1.33, 4.084], [1.047, 1.098, 7.544], [5.987, 5.794, 8.478], [8.702, 6.742, 9.78], [5.99, 6.179, 4.353], [10.244, 9.741, 3.359], [9.001, 6.87, 2.273], [1.522, 10.568, 1.364], [5.763, 2.968, 9.857], [8.209, 5.886, 6.662], [1.59, 10.513, 4.827], [4.309, 10.909, 10.343], [8.446, 9.347, 8.421], [7.564, 2.256, 1.325], [6.692, 8.362, 6.481], [2.435, 5.041, 4.461], [10.552, 4.317, 10.178], [7.559, 9.357, 3.974], [5.68, 8.596, 9.681], [8.217, 3.481, 8.818], [4.786, 10.599, 2.373], [10.369, 4.141, 6.444], [4.546, 2.334, 1.617], [10.619, 6.359, 4.678], [1.607, 1.662, 10.479], [5.921, 3.718, 6.44], [3.14, 8.377, 0.536], [9.99, 9.347, 6.078], [2.158, 4.404, 7.471], [4.868, 0.08, 5.566], [6.507, 0.858, 7.844], [4.753, 4.996, 2.487], [4.635, 5.999, 10.722], [7.3, 10.445, 1.147], [10.575, 6.697, 7.695], [3.768, 1.98, 7.628], [1.874, 2.063, 2.316], [7.938, 4.333, 3.794], [0.553, 6.706, 0.756], [10.015, 9.334, 0.644], [10.211, 1.47, 1.449], [1.694, 7.738, 6.33], [2.145, 2.329, 5.281], [4.077, 6.077, 6.517], [4.099, 8.308, 4.582], [10.144, 1.648, 4.206], [0.427, 9.424, 9.218]], "Zn": [[3.523, 8.943, 9.544], [8.284, 1.604, 8.316], [0.245, 0.154, 10.72], [3.588, 8.128, 6.438], [8.638, 0.691, 0.44], [4.963, 1.35, 9.102], [6.189, 1.156, 2.235], [6.067, 4.156, 4.26], [9.125, 5.126, 5.112], [7.594, 3.319, 10.677], [6.404, 3.903, 8.264], [9.486, 8.572, 9.896], [1.085, 7.92, 8.242]]}}, "run_times": ["melt and quench on the learned potential PET-MAD-S 1.6 (99 atoms): 3,700 s on 16 vCPUs (AMD EPYC).", "r²SCAN response to a field in our DFT code, 4 runs (101 atoms): 30 to 34 s each on one H100."]}